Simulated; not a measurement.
{"material": "Ni2HfAl", "space_group": "Fm-3m (225)", "method": "Plane-wave PAW DFT in our DFT code, on a perfect, fully ordered crystal, which may really be disordered, or stable only at another pressure or temperature. The main method, r²SCAN, relaxed it at 0 K within its space group, and searched its primitive cell for a lower electronic or magnetic state. Its Fermi surface is in r²SCAN, PBEsol, LAK (the meta-GGA of Lebeda, Aschebrock and Kümmel), HSE06 and r²SCAN with spin–orbit coupling, all from that structure and any moments, with no further search. Spin–orbit coupling is left out unless it's named. The interpolated bands were cut into sheets at a row of energies, for a thermal mean at 295 K, and Chambers's formula was summed over the electrons' semiclassical orbits on them, without magnetic breakdown. Except in any section on phonons, the scattering isn't calculated. Every state is assumed to have either the same mean free path λ or the same relaxation time, whose size then cancels from the weak-field Hall coefficient.", "definitions": "The Hall tensor R is that of E = (R B) × J, and is negative for electrons. Its mean is a third of its trace. The Hall density is 1/|eR|, from that mean, and counts the carriers only for a single round pocket. ρλ is the resistivity times an equal path, and its mean is that of the mean conductivity. The Hall mobility is the size of the mean R over the mean resistivity, so in an anisotropic metal it mixes directions. It's left out where the anisotropy is extreme, or puts it above the mobility for every choice of axes. The ballistic conductance is per area of the named plane. x lies along a, y in the plane of a and b, and z at right angles to both.", "tests": "Our tests, as shares of a Hall tensor's largest component (or of 0.5e-10 m³/C, if that is more), for assumed scattering: in the main method, finer meshes and sheets moved about 4,000 metals' tensors at 0 K by a median 0.3%, about one in 100 by over 10%, and the worst by 56%. Our own sum over the triangles stands in for the orbits where the usual sheets failed, where ρλ differs over tenfold between directions, or where the tensors at 0 and 295 K lie very far apart. In PBEsol, VASP with BoltzTraP2 repeated 131 cells of up to 8 atoms within a median 2.5% for equal paths and 5% for equal times, though a tenth were over about 20% off, and the worst 73%. The finer settings moved the mean transverse magnetoresistance at 100 T nm by a median 0.3% of itself and up to 20%, where it's over 0.001%. HSE06's k-mesh is twice as coarse as the others', and neither it nor the phonons' meshes were tested.", "lab_check": "Our Hall coefficients missed their lab check, which was fixed beforehand for equal paths. In 15 nonmagnetic compounds at room temperature, two of them silicides and none an aluminide, the main method's differed from the measured ones by a median 59%, with one sign wrong, and 5 of 14 elements' signs were wrong too. For equal times the compounds' differed by 57%, with no sign wrong. With the phonons' own scattering they differed by 39%, with no sign wrong, in the 14 that gave a value. Most of the measurements are of films or were read off figures, and three doubtful ones were left out. Other studies of three of our worst misses, which we looked for only afterwards, differ from those used by up to tenfold and lie nearer to ours, so these figures may overstate our errors up to twofold.", "series": ["Crystals in Fm-3m with 1 Al, 2 Ni and 1 X in the primitive cell: Hall coefficients", "Crystals in Fm-3m with 1 Hf, 2 Ni and 1 X in the primitive cell: Hall coefficients", "Crystals in Fm-3m with 1 Al, 1 Hf and 2 X in the primitive cell: Hall coefficients"], "doubts": ["Some of these results are doubtful; see the notes after them."], "with_the_phonons'_scattering": {"method": "The linearised Boltzmann equation was solved at 295 K, at each functional's own 0 K lattice and without spin–orbit coupling, with harmonic phonons and their couplings from density-functional perturbation theory. It leaves out thermal expansion, anharmonicity, defects and all other scattering. The mean free path is ρλ over the resistivity, averaged over three axes.", "doubts": ["Some of these results are doubtful; see the notes after them."], "by_method": {"r²SCAN": {"Hall_coefficient_1e-10_m3_C": -0.319, "resistivity_uohm_cm": 38.4, "mean_free_path_nm": 2.46, "Hall_mobility_cm2_V_s": 0.83, "cell_lengths_A": [6.042, 6.042, 6.042]}, "PBEsol": {"Hall_coefficient_1e-10_m3_C": -0.138, "resistivity_uohm_cm": 35.6, "mean_free_path_nm": 2.61, "Hall_mobility_cm2_V_s": 0.39, "cell_lengths_A": [6.023, 6.023, 6.023]}, "RPBE": {"Hall_coefficient_1e-10_m3_C": -0.202, "resistivity_uohm_cm": 36.2, "mean_free_path_nm": 2.67, "Hall_mobility_cm2_V_s": 0.56, "cell_lengths_A": [6.146, 6.146, 6.146]}}, "the_resistivity's_lab_check": "This method missed its lab check. At room temperature the main method differed from the measured phonon-limited resistivities of 10 compounds by a factor of 1.6 on average (7 too low). Studies of one compound can differ by 70%. It differed from 16 less certain values, most of which include defects' resistance, by a factor of 1.9 on average (15 too low).", "notes_on_the_results": {"doubts": ["In PBEsol and RPBE the program puts the Hall tensor's numerical error at over 5%."]}}, "Hall_coefficient_at_295_K_for_assumed_scattering_1e-10_m3_C": {"r²SCAN": {"equal_mean_free_paths": 0.102, "equal_relaxation_times": 0.157}, "PBEsol": {"equal_mean_free_paths": 0.118, "equal_relaxation_times": 0.167}, "LAK": {"equal_mean_free_paths": 0.076, "equal_relaxation_times": 0.245}, "HSE06": {"equal_mean_free_paths": 0.073, "equal_relaxation_times": 0.226}, "r²SCAN with spin–orbit coupling": {"equal_mean_free_paths": -0.026, "equal_relaxation_times": -0.098}}, "its_mean_for_equal_paths": {"sign": "It's within 0.05e-10 m³/C of zero in at least one method, so its sign is unsure.", "range_across_methods_1e-10_m3_C": 0.144, "as_percent_of_their_mean_size": 180.0}, "by_band_in_r²SCAN_for_equal_paths": {"about": "The bands near the Fermi level, upwards in energy, but for those with next to no part. Two that a screw axis sticks together on a face of the zone count as one.", "bands": [{"percent_of_the_conductivity": 14.6, "part_of_the_mean_Hall_coefficient_1e-10_m3_C": 1.22}, {"percent_of_the_conductivity": 71.9, "part_of_the_mean_Hall_coefficient_1e-10_m3_C": -0.188}, {"percent_of_the_conductivity": 13.5, "part_of_the_mean_Hall_coefficient_1e-10_m3_C": -0.927}]}, "magnetoresistance": {"about": "The rise of the resistivity in a field, in % and to no finer than 0.001, for equal paths. It depends only on the field times the path. A mean is over fields and currents along x, y and z. These values have no lab check.", "transverse_mean": {"r²SCAN": {"100 T nm": 1.2, "1000 T nm": 38.0}, "PBEsol": {"100 T nm": 1.2, "1000 T nm": 39.0}, "LAK": {"100 T nm": 1.2, "1000 T nm": 37.0}, "HSE06": {"100 T nm": 1.3, "1000 T nm": 39.0}, "r²SCAN with spin–orbit coupling": {"100 T nm": 0.98, "1000 T nm": 37.0}}, "longitudinal_mean": {"r²SCAN": {"100 T nm": 0.67, "1000 T nm": 10.0}, "PBEsol": {"100 T nm": 0.72, "1000 T nm": 11.0}, "LAK": {"100 T nm": 0.62, "1000 T nm": 9.7}, "HSE06": {"100 T nm": 0.71, "1000 T nm": 11.0}, "r²SCAN with spin–orbit coupling": {"100 T nm": 0.45, "1000 T nm": 9.3}}}, "Fermi_surface": {"r²SCAN": {"rho_lambda_1e-16_ohm_m2": 9.47, "mean_speed_1e5_m_s": 4.37, "ballistic_conductance_1e15_S_m2": {"(001)": 0.693, "(110)": 0.792, "(111)": 0.856}}, "PBEsol": {"rho_lambda_1e-16_ohm_m2": 9.34, "mean_speed_1e5_m_s": 4.26, "ballistic_conductance_1e15_S_m2": {"(001)": 0.703, "(110)": 0.801, "(111)": 0.868}}, "LAK": {"rho_lambda_1e-16_ohm_m2": 9.76, "mean_speed_1e5_m_s": 4.2, "ballistic_conductance_1e15_S_m2": {"(001)": 0.672, "(110)": 0.77, "(111)": 0.83}}, "HSE06": {"rho_lambda_1e-16_ohm_m2": 10.0, "mean_speed_1e5_m_s": 5.37, "ballistic_conductance_1e15_S_m2": {"(001)": 0.659, "(110)": 0.749, "(111)": 0.805}}, "r²SCAN with spin–orbit coupling": {"rho_lambda_1e-16_ohm_m2": 9.87, "mean_speed_1e5_m_s": 4.3, "ballistic_conductance_1e15_S_m2": {"(001)": 0.663, "(110)": 0.761, "(111)": 0.821}}}, "at_0_K": {"Hall_coefficient_1e-10_m3_C": {"r²SCAN": {"equal_mean_free_paths": 0.1, "equal_relaxation_times": 0.136}}, "largest_change_of_a_component_with_finer_meshes_and_sheets_in_r²SCAN": {"equal_mean_free_paths": {"1e-10_m3_C": 0.001, "percent_of_the_largest_component": 0.7}, "equal_relaxation_times": {"1e-10_m3_C": 0.002, "percent_of_the_largest_component": 1.6}}}, "copper_calculated_likewise": {"Hall_coefficient_at_295_K_1e-10_m3_C": {"with_the_phonons'_scattering": {"r²SCAN": -0.399, "PBEsol": -0.389, "RPBE": -0.477}, "equal_mean_free_paths": {"r²SCAN": -0.357, "PBEsol": -0.358, "LAK": -0.35, "HSE06": -0.375}, "equal_relaxation_times": {"r²SCAN": -0.452, "PBEsol": -0.453, "LAK": -0.444, "HSE06": -0.472}}, "transverse_magnetoresistance_at_100_T_nm_percent": {"r²SCAN": 0.027, "PBEsol": 0.027, "LAK": 0.027, "HSE06": 0.028}}, "structure_in_r²SCAN": {"conventional_cell": {"lengths_A": [6.0422, 6.0422, 6.0422], "angles_deg": [90.0, 90.0, 90.0]}, "primitive_vectors_A": [[0.0, 3.0211, 3.0211], [3.0211, 0.0, 3.0211], [3.0211, 3.0211, 0.0]], "fractional_sites": [["Hf", 0.5, 0.5, 0.5], ["Al", 0.0, 0.0, 0.0], ["Ni", 0.75, 0.75, 0.75], ["Ni", 0.25, 0.25, 0.25]]}, "notes_on_the_results": {"doubts": ["In HSE06 the program warned of a possible lower state, with a gap or unpaired spins, though true metals can get that warning too. None was searched for.", "The mean Hall coefficient's sign depends on the scattering: r²SCAN's for equal paths is the opposite of that for the phonons' own scattering in r²SCAN, PBEsol and RPBE, and so may be wrong.", "In r²SCAN its bands' parts of the mean Hall coefficient for equal paths nearly cancel, so unequal scattering could change even its sign."]}, "run_times": ["r²SCAN relaxation of the crystal, with a search for lower electronic states, in our DFT code (4 atoms): 31 s on 32 vCPUs (AMD EPYC).", "r²SCAN Fermi sheets at 295 K, with their orbits in a magnetic field, in our DFT code (4 atoms): 579 s on 16 vCPUs (Intel Xeon).", "r²SCAN Fermi sheets at 0 K, with their orbits in a magnetic field, in our DFT code, 2 runs (4 atoms): 24 to 32 s each on 16 vCPUs (AMD EPYC, Intel Xeon).", "PBEsol Fermi sheets at 295 K, with their orbits in a magnetic field, in our DFT code (4 atoms): 163 s on 16 vCPUs (Intel Xeon).", "LAK Fermi sheets at 295 K, with their orbits in a magnetic field, in our DFT code (4 atoms): 229 s on 16 vCPUs (Intel Xeon).", "HSE06 Fermi sheets at 295 K, with their orbits in a magnetic field, in our DFT code (4 atoms): 133 s on 16 vCPUs (AMD EPYC).", "r²SCAN with spin–orbit coupling Fermi sheets at 295 K, with their orbits in a magnetic field, in our DFT code (4 atoms): 98 s on 16 vCPUs (AMD EPYC).", "r²SCAN phonons and their Hall coefficient, in our DFT code (4 atoms): 721 s on 32 vCPUs (Intel Xeon).", "PBEsol relaxation of the crystal, with a search for lower electronic states, in our DFT code (4 atoms): 34 s on 32 vCPUs (AMD EPYC).", "PBEsol phonons and their Hall coefficient, in our DFT code (4 atoms): 672 s on 32 vCPUs (Intel Xeon).", "RPBE relaxation of the crystal, with a search for lower electronic states, in our DFT code (4 atoms): 29 s on 32 vCPUs (AMD EPYC).", "RPBE phonons and their Hall coefficient, in our DFT code (4 atoms): 936 s on 32 vCPUs (Intel Xeon)."]}